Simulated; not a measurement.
{"formula": "NaB3H8", "space_group": "Pmn2_1", "property": "electronic permittivity and Born charges", "method": {"name": "HSE06 perturbation theory, with the ions held, on the structure from r²SCAN+rVV10", "program": "dft", "known_error": "In our tests of HSE06 on 19 crystals without moments, the electronic permittivity was typically 2% from the measured one, and at worst 35% too low."}, "notes": ["The indices and the reflectance, at normal incidence, hold well below the gap and above the vibrations, and the polarisability is by Clausius and Mossotti's relation. A single permittivity is a mean over directions, and the single index and the reflectance follow from the mean electronic permittivity. The principal indices are listed lowest first, and the birefringence is their spread.", "Tensors have x along a and y in the plane of a and b, and a Born tensor is that of the atom at its site's listed position, with a row for each direction of the field. An element's sites are numbered in the structure's order.", "The structure's stability wasn't tested in HSE06.", "The remaining notes are on the crystal's structure and ground state.", "The gap in r²SCAN+rVV10 is typically 20 to 30% too narrow, by our tests."], "caution": "The crystal's structure or ground state is in some doubt; see the notes after the results.", "values": {"electronic_permittivity": 2.69, "refractive_index": 1.64, "principal_refractive_indices": [1.605, 1.642, 1.672], "birefringence": 0.067, "reflectance_below_the_gap": 0.059, "electronic_polarisability_Å3_per_formula_unit": 8.27, "electronic_permittivity_tensor": [[2.8, 0, 0], [0, 2.7, 0], [0, 0, 2.58]], "born_charges_e": [{"site": "Na", "mean": 1.21, "tensor": [[1.16, 0, 0], [0, 1.34, -0.01], [0, 0.07, 1.13]]}, {"site": "B1", "mean": 0.66, "tensor": [[1.0, 0, 0], [0, 0.67, 0.12], [0, 0.1, 0.31]]}, {"site": "B2", "mean": 0.01, "tensor": [[-0.23, 0.22, 0.03], [0.2, -0.03, -0.1], [0, -0.07, 0.29]]}, {"site": "H1", "mean": -0.32, "tensor": [[-0.19, 0, 0], [0, -0.52, 0.23], [0, 0.14, -0.27]]}, {"site": "H2", "mean": -0.28, "tensor": [[-0.2, 0, 0], [0, -0.22, -0.18], [0, -0.11, -0.43]]}, {"site": "H3", "mean": -0.26, "tensor": [[-0.2, -0.1, -0.18], [-0.1, -0.17, -0.07], [-0.11, -0.04, -0.41]]}, {"site": "H4", "mean": -0.1, "tensor": [[-0.2, -0.21, -0.07], [0.04, -0.18, -0.08], [0.01, -0.08, 0.08]]}, {"site": "H5", "mean": -0.28, "tensor": [[-0.25, -0.16, 0.1], [-0.15, -0.26, 0.17], [0.05, 0.12, -0.34]]}]}, "structure": {"cell": {"a": 7.587, "b": 5.768, "c": 4.394}, "sites": [["Na", "2a", 0, 0.0698, 0], ["B", "2a", 0, 0.496, 0.3828], ["B", "4b", 0.117, 0.7478, 0.5036], ["H", "2a", 0, 0.3206, 0.5338], ["H", "2a", 0, 0.4669, 0.1116], ["H", "4b", 0.1747, 0.7689, 0.7575], ["H", "4b", 0.1806, 0.5525, 0.4315], ["H", "4b", 0.1845, 0.8719, 0.3156]], "relaxed_in": "r²SCAN+rVV10", "starting_structure": "a measured one from the Crystallography Open Database"}, "ground_state": {"method": "r²SCAN+rVV10", "program": "dft", "energy_above_hull_meV_per_atom": 56, "magnetic_order": "none"}, "notes_on_the_results": {"notes": ["The remaining notes are on the crystal's structure and ground state.", "Its volume ends 8% smaller than in the measured structure from which it began, which is beyond the usual error."]}, "run_times": {"this_property": ["HSE06 single point (24 atoms, 18 k-points): 12 s on 16 vCPUs (AMD EPYC).", "HSE06 DFPT permittivity and Born charges with their ground state (24 atoms, 18 k-points, further k-points of its own for the field's response): 32 s on 16 vCPUs (AMD EPYC).", "Together these used 12 vCPU-minutes."]}}